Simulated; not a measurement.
{"formula": "La2Si4CN6", "space_group": "Pnma", "property": "orbital make-up of the electronic states", "method": {"name": "r²SCAN, with Löwdin's projections of the states", "program": "our DFT code", "known_error": "In our tests on 61 crystals, our DFT code and VASP agreed within 0.05 eV on a centre and 1 point on a share nine times in ten, but another choice of orbitals often changes a share by 10 to 60% of itself, and typically moves a centre by 0.1 eV, or by 0.3 for an early metal's d and 0.7 for a metal's p."}, "notes": ["Our DFT code projects the states on free atoms' orbitals, made orthogonal by Löwdin's method, and our own script averages over energy, so counts and shares are approximate.", "A shell's centre is the mean energy of the middle 80% of its filled states, over all its element's atoms, and its marks are the means around their 10% and 90% points. Its count includes its share of the bonds, so a formally empty shell has one too.", "What a shell has below the lowest energy that is counted, as in the 2s bands of N, O and F, is left out, so its count can be short.", "Energies are from the valence-band top, and states are counted down to −12 eV. A shell may have gaps between its marks, so its centre is a mean and needn't be a level. Weight in a distant band can pull a mark far out, and the centre too.", "The shares of the highest filled and the lowest empty state are means over any states that are degenerate with them. Those within 0.3 eV can differ, since a flatter band nearby can outweigh that state.", "The rest of the states lies in shells that aren't named, such as most elements' outer s, or in no orbital, as between the atoms. Most metals' empty p shells aren't projected on, so their neighbours' counts and shares take in part of that weight.", "The d shell of La is wide enough to take in part of the neighbours' states, so its weight in the filled states can be too high.", "The f shell of La is empty in the free atom, so its count is mixed in from other states, and its weight in the filled states depends much on the projection.", "r²SCAN puts the empty f levels of La too low, so their share of the lowest empty states can be too high.", "The remaining notes are on the crystal's structure and ground state.", "The gap in r²SCAN is typically 20 to 30% too narrow, by our tests."], "structure": {"cell": {"a": 10.179, "b": 6.014, "c": 10.551}, "sites": [["La", "4c", 0.05, 0.25, 0.1047], ["La", "4c", 0.4089, 0.25, 0.0612], ["Si", "4c", 0.0172, 0.25, 0.7399], ["Si", "4c", 0.2972, 0.25, 0.5758], ["Si", "8d", 0.2275, 0.0037, 0.3305], ["C", "4c", 0.2047, 0.25, 0.7369], ["N", "4c", 0.2693, 0.25, 0.2545], ["N", "4c", 0.4648, 0.25, 0.6069], ["N", "8d", 0.0548, 0.5206, 0.3335], ["N", "8d", 0.2225, 0.51, 0.9871]], "relaxed_in": "r²SCAN", "starting_structure": "a calculated one from the Materials Project"}, "values": {"filled_shells": {"La 5d": {"electrons_per_atom": 1.3, "centre_eV": -2.63, "lower_mark_eV": -5.5, "upper_mark_eV": -0.9}, "La 4f": {"electrons_per_atom": 0.2, "centre_eV": -1.65, "lower_mark_eV": -4.6, "upper_mark_eV": -0.4}, "Si 3p": {"electrons_per_atom": 1.3, "centre_eV": -4.56, "lower_mark_eV": -9.1, "upper_mark_eV": -2.0}, "C 2p": {"electrons_per_atom": 3.8, "centre_eV": -3.06, "lower_mark_eV": -6.8, "upper_mark_eV": -0.9}, "N 2p": {"electrons_per_atom": 4.3, "centre_eV": -2.73, "lower_mark_eV": -6.2, "upper_mark_eV": -0.7}}, "shares_within_0.3_eV_of_the_valence_band_top_percent": {"N 2p": 84, "La 5d": 5, "La 4f": 4, "C 2p": 2, "Si 3p": 1, "the rest": 4}, "shares_within_0.3_eV_of_the_conduction_band_bottom_percent": {"La 5d": 58, "Si 3p": 11, "La 4f": 11, "N 2p": 8, "the rest": 12}, "shares_of_the_highest_filled_state_percent": {"N 2p": 81, "C 2p": 6, "La 5d": 5, "La 4f": 4, "Si 3p": 1, "the rest": 3}, "shares_of_the_lowest_empty_state_percent": {"La 5d": 61, "Si 3p": 12, "N 2p": 9, "La 4f": 7, "the rest": 11}}, "ground_state": {"method": "r²SCAN", "program": "our DFT code", "energy_above_hull_meV_per_atom": 0, "magnetic_order": "none"}, "run_times": {"this_property": ["Our DFT code, r²SCAN single point with density of states (52 atoms, 36 k-points, 324-point k-mesh for the density of states): 97 s on 16 vCPUs (AMD EPYC)."]}}